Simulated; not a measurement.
{"formula": "RbGdMo2O8", "space_group": "P-3m1", "property": "relaxed structure and formation energy", "method": {"name": "r²SCAN", "program": "dft", "known_error": "On oxides and halides in our tests, it missed measured formation enthalpies by 0.07 eV per atom and volumes by 1% on average. Its competing phases and elements may have used any of our builds. Put on one zero, their energies agreed within 0.13 meV per atom in nine of ten, but about one magnetic run in fifty ended in another state."}, "notes": ["The hull is built from a list of measured and predicted phases of these elements, in the same method. Most of those were relaxed by a learned potential and then loosely by DFT, which in a few left the potential's cell as it was.", "In our tests the cohesive energies of 22 transition metals missed by 0.4 eV per atom on average, and a compound carries its elements' errors in proportion.", "A label such as O1 counts that element's sites, in the structure's order.", "The formation energy is relative to bcc Rb, ferromagnetic hcp Gd, bcc Mo and O₂ molecules.", "In a wide-gap oxide of Ti, V, Nb, Ta, Mo or W, the gap in r²SCAN is typically 0 to 15% below the measured edge of absorption, by our tests.", "r²SCAN can choose the wrong magnetic order, or give one to a crystal that really has none."], "caution": "Some of these results are doubtful; see the notes after them.", "structure": {"cell": {"a": 6.009, "c": 7.753}, "sites": [["Rb", "1a", 0, 0, 0], ["Gd", "1b", 0, 0, 0.5], ["Mo", "2d", "1/3", "2/3", 0.2418], ["O", "2d", "1/3", "2/3", 0.0198], ["O", "6i", 0.1714, 0.8286, 0.3163]], "relaxed_in": "r²SCAN", "before_relaxation": {"source": "a calculated one from the Open Quantum Materials Database", "space_group": "P-3m1", "cell": {"a": 5.966, "c": 7.564}, "sites": [["Rb", "1a", 0, 0, 0], ["Gd", "1b", 0, 0, 0.5], ["Mo", "2d", "1/3", "2/3", 0.2334], ["O", "2d", "1/3", "2/3", 0.0025], ["O", "6i", 0.1693, 0.8307, 0.3115]]}}, "values": {"formation_energy_eV_per_atom": -2.579, "energy_above_hull_meV_per_atom": 38, "cohesive_energy_eV_per_atom": 5.81, "band_gap_eV": 4.45, "gap_is_direct": false, "least_direct_gap_eV": 4.49, "density_g_per_cm3": 3.85, "volume_Å3_per_atom": 20.2, "magnetic_order": "ferromagnetic", "kind_of_order_is_decided_in_this_method": false, "net_moment_μB_per_formula_unit": 7.0, "dimensions_of_bonding": 3, "is_polar": false, "nearest_neighbours_Å": {"Mo–O": 1.72, "Gd–O": 2.28, "Rb–O": 3.03}, "neighbours": {"Rb": "12 O (6 at 3.03 and 6 at 3.47 Å)", "Gd": "6 O at 2.28 Å [GdO₆ octahedron, angles 85 to 95°]", "Mo": "4 O (1 at 1.72 and 3 at 1.78 Å) [MoO₄ tetrahedron]", "O1": "1 Mo at 1.72 Å and 3 Rb at 3.47 Å", "O2": "1 Mo at 1.78 Å, 1 Gd at 2.28 Å and 1 Rb at 3.03 Å"}, "shortest_distances_of_other_pairs_Å": {"Rb–Gd": 3.88, "Rb–Mo": 3.94}, "lowest_mixture_of_other_formulas": [{"formula": "Gd2Mo3O12", "space_group": "C2/c", "share_of_atoms": 0.567, "formation_energy_eV_per_atom": -2.701, "structure_is_from": "the Materials Project"}, {"formula": "Rb5GdMo4O16", "space_group": "P2/m", "share_of_atoms": 0.433, "formation_energy_eV_per_atom": -2.431, "structure_is_from": "the Materials Project"}], "energy_above_that_mixture_meV_per_atom": 5}, "notes_on_the_results": {"notes": ["DFT reaches this structure both by itself and after a learned potential has taken the relaxation's first steps. No distortion of lower symmetry was looked for, except any that an order of spins or orbitals brings, so the crystal may be unstable against one.", "Another state ties with parallel spins, which are shown by convention.", "The lowest orders that were compared lie within 1 meV per magnetic atom of each other, so in this method the crystal would order only below about 10 K, if at all, unless other pairs of spins couple more strongly.", "Through its 6 O, Gd shares corners with 6 Mo. Through its 4 O, Mo shares corners with 3 Gd. That count leaves out Rb.", "The crystal lies 38 meV per atom above another structure of this formula, one from the Materials Project in space group Pbcn. That structure has a formation energy of −2.617 eV per atom and 16.6 Å³ per atom, and is listed with 48 atoms in its primitive cell. On its own mesh of k-points, that structure's gap is 4.0 eV in r²SCAN (a full calculation may find another magnetic order, and a gap that differs by about 1 eV).", "The magnetic order is undecided, since the lowest states are too close to rank with confidence.", "The gap depends on the order: in r²SCAN and on the same k-points, another state, with opposed spins and no net moment, has a gap that is 0.06 eV wider.", "The band gap is indirect, from M to Γ. Both edges of the gap belong to the majority spin. The least direct gap within one spin lies at Γ."]}, "run_times": {"relaxation_and_ground_state": ["The learned potential PET-OMat, first guess at the structure, which DFT may not use (12 atoms): 13 s on 4 vCPUs (AMD EPYC).", "r²SCAN single point, 7 runs (spin-polarised): from 9 s (12 atoms, 36 k-points, light settings) to 34 s (24 atoms, 32 k-points, light settings) on 4 vCPUs (Intel Xeon), summing to 2.1 min.", "r²SCAN single point, 2 runs (24 atoms, spin-polarised): 13 s (32 k-points, light settings) and 34 s (72 k-points) on 16 vCPUs (Intel Xeon).", "r²SCAN relaxation, 2 runs (12 atoms, 36 k-points, spin-polarised, 6 steps): 22 s each on 4 vCPUs (Intel Xeon).", "r²SCAN single point with band energies (12 atoms, 144 k-points, bands at 38 k-points, spin-polarised): 19 s on 16 vCPUs (Intel Xeon).", "r²SCAN single point with band energies (12 atoms, 144 k-points, bands at 13 k-points, spin-polarised): 28 s on 4 vCPUs (Intel Xeon).", "Together these used 32 vCPU-minutes."]}}